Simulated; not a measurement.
{"formula": "Sc2V4Co3C3", "space_group": "C2/c", "property": "relaxed structure and formation energy", "method": {"name": "r²SCAN", "program": "dft", "known_error": "On magnetic metals in our tests, it missed measured formation enthalpies by 0.08 eV per atom and volumes by 2% on average. Its competing phases and elements may have used any of our builds. Put on one zero, their energies agreed within 0.13 meV per atom in nine of ten, but about one magnetic run in fifty ended in another state."}, "notes": ["A learned potential took the relaxation's first steps, and DFT finished it. No distortion of lower symmetry was looked for, except any that an order of spins or orbitals brings, so the crystal may be unstable against one.", "The hull is built from a list of measured and predicted phases of these elements, in the same method. Most of those were relaxed by a learned potential and then loosely by DFT, which in a few left the potential's cell as it was.", "In our tests the cohesive energies of 22 transition metals missed by 0.4 eV per atom on average, and a compound carries its elements' errors in proportion.", "The states at the Fermi level are averaged over about 0.1 eV.", "A label such as V1 counts that element's sites, in the structure's order.", "Our list of phases has no other structure of this formula, so none was compared.", "r²SCAN puts the magnetic metals Cr, Fe and Co too low in energy beside many of their compounds, so one that has been made can seem unstable, most of all where that element is among its competing phases. In our tests, the formation energies of CoSb, Co₂P, Zr₂Co, HfCo₂, FeGe, FeSi and Cr₃Si lay about 0.1 to 0.2 eV per atom above measured ones, but those of Pt's alloys with Cr or Fe (CrPt₃, FePt, FePt₃ and Fe₃Pt) lay about as far below.", "r²SCAN can give a metal moments that are too large, or that the real one lacks, and can choose the wrong order."], "values": {"formation_energy_eV_per_atom": -0.459, "energy_above_hull_meV_per_atom": 36, "cohesive_energy_eV_per_atom": 5.77, "band_gap_eV": 0.0, "states_at_fermi_level_per_eV_per_atom": 0.51, "unenhanced_sommerfeld_coefficient_mJ_per_K2_per_mol_of_atoms": 1.2, "density_g_per_cm3": 5.89, "volume_Å3_per_atom": 11.9, "magnetic_order": "antiferromagnetic", "kind_of_order_is_decided_in_this_method": true, "net_moment_μB_per_formula_unit": 0.0, "dimensions_of_bonding": 3, "is_polar": false, "nearest_neighbours_Å": {"V–C": 1.98, "Sc–C": 2.3, "V–Co": 2.53}, "neighbours": {"Sc": "3 C (1 at 2.30 and 2 at 2.31 Å), 8 V at 2.93 to 3.06 Å, 6 Co at 2.98 to 3.09 Å and 2 Sc at 3.25 and 3.44 Å", "V1 and V2": "3 C at 1.98 to 2.01 Å, 3 Co at 2.53 to 2.57 Å, 5 V at 2.73 to 3.01 Å and 4 Sc at 2.93 to 3.06 Å", "Co1 and Co2": "4 Co at 2.56 to 2.57 Å, 4 V at 2.53 to 2.57 Å and 4 Sc at 2.98 to 3.09 Å", "C1 and C2": "4 V at 1.98 to 2.01 Å and 2 Sc at 2.30 to 2.31 Å [CV₄Sc₂ octahedron, angles 86 to 98°]"}, "lowest_mixture_of_other_formulas": [{"formula": "ScV4C4", "space_group": "I4/m", "share_of_atoms": 0.375, "formation_energy_eV_per_atom": -0.664, "structure_is_from": "our own calculations"}, {"formula": "ScCo2", "space_group": "Fd-3m", "share_of_atoms": 0.375, "formation_energy_eV_per_atom": -0.275, "structure_is_from": "the Materials Project"}, {"formula": "V2C", "space_group": "Pnma", "share_of_atoms": 0.25, "formation_energy_eV_per_atom": -0.572, "structure_is_by_analogy": true}], "energy_above_that_mixture_meV_per_atom": 36}, "structure": {"cell": {"a": 8.879, "b": 5.139, "c": 12.896, "beta": 103.83}, "sites": [["Sc", "8f", 0.039, 0.0815, 0.8796], ["V", "8f", 0.1115, 0.4072, 0.0838], ["V", "8f", 0.2261, 0.4208, 0.4165], ["Co", "4e", 0, 0.4173, 0.25], ["Co", "8f", 0.2488, 0.1639, 0.2498], ["C", "4c", 0.25, 0.25, 0], ["C", "8f", 0.0865, 0.2594, 0.4999]], "relaxed_in": "r²SCAN", "before_relaxation": {"source": "a calculated one from the Open Quantum Materials Database", "space_group": "C2/c", "cell": {"a": 8.87, "b": 5.124, "c": 12.706, "beta": 103.96}, "sites": [["Sc", "8f", 0.0387, 0.0824, 0.8759], ["V", "8f", 0.1121, 0.4083, 0.0864], ["V", "8f", 0.225, 0.4193, 0.4137], ["Co", "4e", 0, 0.418, 0.25], ["Co", "8f", 0.2482, 0.1627, 0.2498], ["C", "4c", 0.25, 0.25, 0], ["C", "8f", 0.0856, 0.2569, 0.4998]]}}, "notes_on_the_results": {"notes": ["Through its 3 C, Sc shares edges with 1 Sc and 2 V, and corners with 1 Sc (Sc–C–Sc 180°) and 8 V. Through its 3 C, each V shares edges with 1 Sc and 2 V, and corners with 4 Sc and 5 V (V–C–V 93 to 180°). That count leaves out Co.", "The formation energy is relative to hcp Sc (ferromagnetic in r²SCAN, unlike the real metal; the moments lower that metal by about 40 meV per Sc atom), bcc V, ferromagnetic fcc Co (lower in r²SCAN than its usual form) and graphite.", "The V₂C in the mixture lies 9 meV per atom below a measured form, which is in space group Pbcn (COD 1533881)."]}, "run_times": {"relaxation_and_ground_state": ["The learned potential PET-OMat, first guess at the structure, which DFT may not use (24 atoms): 9 s on 4 vCPUs (AMD EPYC).", "r²SCAN single point (24 atoms, 36 k-points, spin-polarised): 39 s on 4 vCPUs (Intel Xeon).", "r²SCAN single point, 29 runs: from 12 s (24 atoms, 120 k-points, light settings) to 3.7 min (24 atoms, 300 k-points, spin-polarised) on 16 vCPUs, summing to 34 min.", "r²SCAN relaxation, 7 runs: from 44 s (24 atoms, 144 k-points, 6 steps) to 5.3 min (24 atoms, 144 k-points, spin-polarised, 6 steps) on 16 vCPUs (Intel Xeon), summing to 21 min.", "r²SCAN single point with band energies (24 atoms, 300 k-points, bands at 201 k-points, spin-polarised): 5.3 min on 16 vCPUs (Intel Xeon).", "Together these used 16 vCPU-hours."]}}